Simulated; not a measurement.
{"material": "Si₀.₉₀₆₂₅Sn₀.₀₉₃₇₅/Si₀.₈₄₃₇₅Ge₀.₁₅₆₂₅ on Si(001)", "family": "junctions of silicon, germanium and tin", "design": {"substrate": "Si", "face": "001", "first": "Si0.90625Sn0.09375", "second": "Si0.84375Ge0.15625"}, "junction": "Si₀.₉₀₆₂₅Sn₀.₀₉₃₇₅/Si₀.₈₄₃₇₅Ge₀.₁₅₆₂₅ on Si(001)", "substrate": "Si", "face": "001", "method": "VASP. Each layer is strained to the substrate's lattice and relaxed in r²SCAN+rVV10. Its band edges are HSE06's, plus the shift that spin–orbit coupling gives the valence edge in r²SCAN. A superlattice of the two, relaxed in r²SCAN, lines them up. An alloy's conduction edge is the centre of its lowest unfolded valley. Its valence edge comes from the centre of its cell's three top levels, split again by the standard three-band formula, with its parents' calculated splitting under this strain and the cell's own strength of spin–orbit coupling.", "check_against_measurements": {"summary": "Against 19 measured junctions on (001), the barrier for holes missed by 0.10 eV on average, which passed narrowly. Most were measured by only one laboratory each, 17 have pure silicon as one side, and only three differ in tin, by up to 10%. The four barriers for electrons all join silicon to alloys with at most 35% germanium, so those in germanium-rich or tin alloys are unchecked, as are junctions of germanium with its tin alloys, the (110) face and the gaps.", "properties": {"barrier for holes": {"bar": "met", "least_change_taken_as_resolved": "0.2 eV"}, "barrier for electrons": {"bar": "missed, with only four measured junctions against the six needed, though those were 0.05 eV off on average", "least_change_taken_as_resolved": "0.2 eV"}}}, "limits": "The atoms are at rest and the interfaces abrupt. Each layer is taken as coherent and uniform, whether or not it could be grown so. This method's gaps are mostly too small, by up to about 0.3 eV in cubic III–V compounds, 0.5 in cubic II–VI ones and 0.9 in ZnO, so it can close a narrow gap that is really open. Against the centre of the top levels in cells of 256 atoms, in r²SCAN without spin–orbit coupling, an alloy's valence edge was mostly within 0.04 eV, but up to 0.12 too low in alloys of very unlike anions, whose highest, partly localised level lay up to 0.18 above it. The small cell also mixes the valleys, so the conduction edge can lie 0.3 eV above the cell's lowest level, and is then uncertain by about 0.1.", "definition": "A barrier is the step in energy that a carrier meets in passing from the first layer into the second, as the mean of the superlattice's two interfaces. For electrons it is the second layer's conduction edge less the first's, and for holes the first layer's valence edge less the second's.", "barriers_eV": {"HSE06": {"electrons": 0.073, "holes": 0.207}, "HSE06 with spin–orbit coupling": {"electrons": 0.073, "holes": 0.236}}, "alignment_as_calculated": "of type I, with both carriers in the first layer, though its smaller barrier is near enough to zero for the method's error to change the type", "first_layer": {"material": "Si0.90625Sn0.09375", "cell": "one special quasirandom structure of 32 atoms", "unstrained_a_by_Vegards_law_A": 5.535, "mean_strain_in_plane_percent": -1.86, "strain_along_growth_axis_percent": 1.33, "mean_tensile_stress_in_plane_GPa": -3.2, "mean_bond_lengths_A": {"Si–Si": 2.35, "Si–Sn": 2.509, "Sn–Sn": 2.676}, "band_gap_eV": {"HSE06": 0.752, "HSE06 with spin–orbit coupling": 0.693}, "HSE06_valleys_above_conduction_edge_eV": {"Δ": [0.0, 0.0, 0.21], "X": [0.1, 0.11, 0.27], "L": [0.98, 1.01, 1.0, 1.01], "Γ": [2.0]}, "splitting_of_top_two_valence_bands_from_its_parents_under_this_strain_eV": 0.089, "small_cells_own_highest_level_above_the_valence_edge_eV": 0.079, "structure_before_relaxing": {"cell_A": [[7.682, 0.0, 0.0], [0.0, 7.682, 0.0], [0.0, 0.0, 11.267]], "symbols": ["Si", "Si", "Si", "Si", "Si", "Si", "Si", "Si", "Si", "Si", "Si", "Si", "Si", "Si", "Si", "Si", "Si", "Si", "Si", "Si", "Si", "Si", "Sn", "Si", "Si", "Si", "Si", "Si", "Si", "Sn", "Si", "Sn"], "positions_A": [[0.0, 0.0, 0.704], [1.92, 0.0, 2.113], [1.92, 1.92, 3.521], [0.0, 1.92, 4.929], [0.0, 0.0, 6.338], [1.92, 0.0, 7.746], [1.92, 1.92, 9.155], [0.0, 1.92, 10.563], [0.0, 3.841, 0.704], [1.92, 3.841, 2.113], [1.92, 5.762, 3.521], [0.0, 5.762, 4.929], [0.0, 3.841, 6.338], [1.92, 3.841, 7.746], [1.92, 5.762, 9.155], [0.0, 5.762, 10.563], [3.841, 0.0, 0.704], [5.762, 0.0, 2.113], [5.762, 1.92, 3.521], [3.841, 1.92, 4.929], [3.841, 0.0, 6.338], [5.762, 0.0, 7.746], [5.762, 1.92, 9.155], [3.841, 1.92, 10.563], [3.841, 3.841, 0.704], [5.762, 3.841, 2.113], [5.762, 5.762, 3.521], [3.841, 5.762, 4.929], [3.841, 3.841, 6.338], [5.762, 3.841, 7.746], [5.762, 5.762, 9.155], [3.841, 5.762, 10.563]]}, "structure_after_relaxing": {"cell_A": [[7.682, 0.0, 0.0], [0.0, 7.682, 0.0], [0.0, 0.0, 11.217]], "symbols": ["Si", "Si", "Si", "Si", "Si", "Si", "Si", "Si", "Si", "Si", "Si", "Si", "Si", "Si", "Si", "Si", "Si", "Si", "Si", "Si", "Si", "Si", "Sn", "Si", "Si", "Si", "Si", "Si", "Si", "Sn", "Si", "Sn"], "positions_A": [[0.041, -0.013, 0.749], [1.9, -0.006, 2.157], [1.902, 1.899, 3.499], [0.021, 1.895, 4.871], [0.025, 0.003, 6.257], [1.903, 0.017, 7.688], [1.913, 1.918, 9.124], [0.132, 1.914, 10.645], [0.021, 3.867, 0.728], [1.899, 3.847, 2.162], [1.917, 5.78, 3.488], [0.034, 5.777, 4.86], [0.136, 3.828, 6.154], [1.898, 3.816, 7.678], [1.813, 5.757, 9.001], [0.036, 5.786, 10.529], [3.807, 0.085, 0.857], [5.784, 0.016, 2.134], [5.78, 1.919, 3.529], [3.82, 1.895, 4.874], [3.82, -0.02, 6.283], [5.783, -0.07, 7.583], [5.747, 1.817, 9.237], [3.691, 1.91, 10.662], [3.82, 3.76, 0.836], [5.782, 3.823, 2.133], [5.762, 5.76, 3.507], [3.803, 5.776, 4.858], [3.7, 3.847, 6.181], [5.775, 3.918, 7.581], [5.892, 5.884, 9.099], [3.829, 5.778, 10.526]]}}, "second_layer": {"material": "Si0.84375Ge0.15625", "cell": "one special quasirandom structure of 32 atoms", "unstrained_a_by_Vegards_law_A": 5.466, "mean_strain_in_plane_percent": -0.62, "strain_along_growth_axis_percent": 0.35, "mean_tensile_stress_in_plane_GPa": -0.9, "mean_bond_lengths_A": {"Ge–Ge": 2.426, "Si–Ge": 2.383, "Si–Si": 2.349}, "band_gap_eV": {"HSE06": 1.032, "HSE06 with spin–orbit coupling": 1.001}, "HSE06_valleys_above_conduction_edge_eV": {"Δ": [0.0, 0.0, 0.09], "X": [0.11, 0.08, 0.19], "L": [0.95, 0.95, 0.95, 0.96], "Γ": [2.14]}, "splitting_of_top_two_valence_bands_from_its_parents_under_this_strain_eV": 0.038, "small_cells_own_highest_level_above_the_valence_edge_eV": -0.001, "structure_before_relaxing": {"cell_A": [[7.682, 0.0, 0.0], [0.0, 7.682, 0.0], [0.0, 0.0, 10.996]], "symbols": ["Si", "Si", "Si", "Si", "Si", "Si", "Si", "Si", "Si", "Si", "Si", "Ge", "Si", "Si", "Si", "Ge", "Ge", "Si", "Si", "Si", "Si", "Si", "Si", "Si", "Si", "Ge", "Si", "Si", "Si", "Si", "Si", "Ge"], "positions_A": [[0.0, 0.0, 0.687], [1.92, 0.0, 2.062], [1.92, 1.92, 3.436], [0.0, 1.92, 4.811], [0.0, 0.0, 6.185], [1.92, 0.0, 7.56], [1.92, 1.92, 8.934], [0.0, 1.92, 10.309], [0.0, 3.841, 0.687], [1.92, 3.841, 2.062], [1.92, 5.762, 3.436], [0.0, 5.762, 4.811], [0.0, 3.841, 6.185], [1.92, 3.841, 7.56], [1.92, 5.762, 8.934], [0.0, 5.762, 10.309], [3.841, 0.0, 0.687], [5.762, 0.0, 2.062], [5.762, 1.92, 3.436], [3.841, 1.92, 4.811], [3.841, 0.0, 6.185], [5.762, 0.0, 7.56], [5.762, 1.92, 8.934], [3.841, 1.92, 10.309], [3.841, 3.841, 0.687], [5.762, 3.841, 2.062], [5.762, 5.762, 3.436], [3.841, 5.762, 4.811], [3.841, 3.841, 6.185], [5.762, 3.841, 7.56], [5.762, 5.762, 8.934], [3.841, 5.762, 10.309]]}, "structure_after_relaxing": {"cell_A": [[7.682, 0.0, 0.0], [0.0, 7.682, 0.0], [0.0, 0.0, 10.97]], "symbols": ["Si", "Si", "Si", "Si", "Si", "Si", "Si", "Si", "Si", "Si", "Si", "Ge", "Si", "Si", "Si", "Ge", "Ge", "Si", "Si", "Si", "Si", "Si", "Si", "Si", "Si", "Ge", "Si", "Si", "Si", "Si", "Si", "Ge"], "positions_A": [[0.001, 0.024, 0.706], [1.9, 0.01, 2.082], [1.917, 1.923, 3.443], [0.004, 1.92, 4.811], [0.003, 0.027, 6.191], [1.924, 0.011, 7.537], [1.92, 1.921, 8.91], [0.004, 1.917, 10.282], [0.024, 3.817, 0.685], [1.923, 3.829, 2.06], [1.94, 5.758, 3.412], [0.003, 5.761, 4.809], [-0.0, 3.814, 6.185], [1.92, 3.83, 7.531], [1.916, 5.762, 8.864], [0.004, 5.765, 10.28], [3.841, 0.029, 0.702], [5.783, 0.011, 2.083], [5.765, 1.901, 3.464], [3.837, 1.917, 4.804], [3.837, 0.004, 6.17], [5.758, 0.011, 7.538], [5.762, 1.925, 8.916], [3.837, 1.94, 10.26], [3.817, 3.813, 0.679], [5.758, 3.831, 2.061], [5.741, 5.782, 3.433], [3.837, 5.765, 4.802], [3.841, 3.837, 6.164], [5.761, 3.83, 7.532], [5.766, 5.758, 8.869], [3.838, 5.74, 10.258]]}}, "superlattice_before_relaxing": {"cell_A": [[7.682, 0.0, 0.0], [0.0, 7.682, 0.0], [0.0, 0.0, 33.281]], "symbols": ["Si", "Si", "Si", "Si", "Si", "Si", "Si", "Si", "Si", "Si", "Si", "Si", "Si", "Si", "Si", "Si", "Si", "Si", "Si", "Si", "Si", "Si", "Sn", "Si", "Si", "Si", "Si", "Si", "Si", "Sn", "Si", "Sn", "Si", "Si", "Si", "Si", "Si", "Si", "Si", "Si", "Si", "Si", "Si", "Si", "Si", "Si", "Si", "Si", "Si", "Si", "Si", "Si", "Si", "Si", "Si", "Si", "Si", "Si", "Si", "Ge", "Si", "Si", "Si", "Ge", "Ge", "Si", "Si", "Si", "Si", "Si", "Si", "Si", "Si", "Ge", "Si", "Si", "Si", "Si", "Si", "Ge", "Si", "Si", "Si", "Si", "Si", "Si", "Si", "Ge", "Ge", "Si", "Si", "Si", "Si", "Ge", "Si", "Si"], "positions_A": [[0.041, 7.669, 0.749], [1.9, 7.676, 2.157], [1.902, 1.899, 3.499], [0.021, 1.895, 4.871], [0.025, 0.003, 6.257], [1.903, 0.017, 7.688], [1.913, 1.918, 9.124], [0.132, 1.914, 10.645], [0.021, 3.867, 0.728], [1.899, 3.847, 2.162], [1.917, 5.78, 3.488], [0.034, 5.777, 4.86], [0.136, 3.828, 6.154], [1.898, 3.816, 7.678], [1.813, 5.757, 9.001], [0.036, 5.786, 10.529], [3.807, 0.085, 0.857], [5.784, 0.016, 2.134], [5.78, 1.919, 3.529], [3.82, 1.895, 4.874], [3.82, 7.662, 6.283], [5.783, 7.612, 7.583], [5.747, 1.817, 9.237], [3.691, 1.91, 10.662], [3.82, 3.76, 0.836], [5.782, 3.823, 2.133], [5.762, 5.76, 3.507], [3.803, 5.776, 4.858], [3.7, 3.847, 6.181], [5.775, 3.918, 7.581], [5.892, 5.884, 9.099], [3.829, 5.778, 10.526], [0.041, 7.669, 11.966], [1.9, 7.676, 13.374], [1.902, 1.899, 14.716], [0.021, 1.895, 16.088], [0.021, 3.867, 11.946], [1.899, 3.847, 13.379], [1.917, 5.78, 14.705], [0.034, 5.777, 16.077], [3.807, 0.085, 12.074], [5.784, 0.016, 13.351], [5.78, 1.919, 14.746], [3.82, 1.895, 16.091], [3.82, 3.76, 12.054], [5.782, 3.823, 13.351], [5.762, 5.76, 14.724], [3.803, 5.776, 16.075], [0.001, 0.024, 17.532], [1.9, 0.01, 18.907], [1.917, 1.923, 20.269], [0.004, 1.92, 21.636], [0.003, 0.027, 23.017], [1.924, 0.011, 24.363], [1.92, 1.921, 25.736], [0.004, 1.917, 27.108], [0.024, 3.817, 17.51], [1.923, 3.829, 18.886], [1.94, 5.758, 20.238], [0.003, 5.761, 21.635], [7.682, 3.814, 23.011], [1.92, 3.83, 24.357], [1.916, 5.762, 25.689], [0.004, 5.765, 27.106], [3.841, 0.029, 17.528], [5.783, 0.011, 18.909], [5.765, 1.901, 20.29], [3.837, 1.917, 21.63], [3.837, 0.004, 22.995], [5.758, 0.011, 24.363], [5.762, 1.925, 25.741], [3.837, 1.94, 27.086], [3.817, 3.813, 17.505], [5.758, 3.831, 18.886], [5.741, 5.782, 20.258], [3.837, 5.765, 21.628], [3.841, 3.837, 22.99], [5.761, 3.83, 24.358], [5.766, 5.758, 25.694], [3.838, 5.74, 27.084], [0.001, 0.024, 28.502], [1.9, 0.01, 29.878], [1.917, 1.923, 31.239], [0.004, 1.92, 32.606], [0.024, 3.817, 28.48], [1.923, 3.829, 29.856], [1.94, 5.758, 31.208], [0.003, 5.761, 32.605], [3.841, 0.029, 28.498], [5.783, 0.011, 29.879], [5.765, 1.901, 31.26], [3.837, 1.917, 32.6], [3.817, 3.813, 28.475], [5.758, 3.831, 29.856], [5.741, 5.782, 31.229], [3.837, 5.765, 32.598]]}, "superlattice_after_relaxing": {"cell_A": [[7.682, 0.0, 0.0], [0.0, 7.682, 0.0], [0.0, 0.0, 33.281]], "symbols": ["Si", "Si", "Si", "Si", "Si", "Si", "Si", "Si", "Si", "Si", "Si", "Si", "Si", "Si", "Si", "Si", "Si", "Si", "Si", "Si", "Si", "Si", "Sn", "Si", "Si", "Si", "Si", "Si", "Si", "Sn", "Si", "Sn", "Si", "Si", "Si", "Si", "Si", "Si", "Si", "Si", "Si", "Si", "Si", "Si", "Si", "Si", "Si", "Si", "Si", "Si", "Si", "Si", "Si", "Si", "Si", "Si", "Si", "Si", "Si", "Ge", "Si", "Si", "Si", "Ge", "Ge", "Si", "Si", "Si", "Si", "Si", "Si", "Si", "Si", "Ge", "Si", "Si", "Si", "Si", "Si", "Ge", "Si", "Si", "Si", "Si", "Si", "Si", "Si", "Ge", "Ge", "Si", "Si", "Si", "Si", "Ge", "Si", "Si"], "positions_A": [[-0.012, 7.704, 0.756], [1.933, 7.686, 2.059], [1.945, 1.885, 3.453], [0.029, 1.889, 4.807], [0.032, 0.009, 6.228], [1.9, 0.02, 7.679], [1.913, 1.916, 9.121], [0.139, 1.909, 10.649], [-0.005, 3.812, 0.78], [1.935, 3.829, 2.111], [1.924, 5.788, 3.421], [0.053, 5.778, 4.832], [0.144, 3.817, 6.119], [1.892, 3.812, 7.669], [1.81, 5.759, 8.991], [0.04, 5.794, 10.526], [3.856, -0.007, 0.72], [5.752, -0.006, 2.132], [5.742, 1.914, 3.507], [3.816, 1.89, 4.882], [3.816, 7.655, 6.28], [5.79, 7.613, 7.569], [5.745, 1.813, 9.24], [3.683, 1.906, 10.672], [3.849, 3.841, 0.734], [5.75, 3.838, 2.139], [5.758, 5.758, 3.52], [3.787, 5.778, 4.841], [3.694, 3.851, 6.174], [5.783, 3.916, 7.567], [5.895, 5.887, 9.093], [3.825, 5.784, 10.529], [0.056, 7.667, 11.984], [1.892, 7.673, 13.445], [1.88, 1.935, 14.76], [-0.004, 1.925, 16.158], [0.026, 3.873, 11.934], [1.885, 3.858, 13.39], [1.909, 5.754, 14.779], [-0.018, 5.763, 16.123], [3.788, 0.086, 12.102], [5.788, 0.023, 13.348], [5.801, 1.929, 14.74], [3.843, 1.949, 16.063], [3.813, 3.762, 12.061], [5.793, 3.824, 13.335], [5.768, 5.759, 14.702], [3.854, 5.739, 16.089], [-0.008, -0.006, 17.509], [1.906, 0.0, 18.874], [1.919, 1.924, 20.235], [0.006, 1.921, 21.617], [0.004, 0.031, 23.011], [1.922, 0.013, 24.367], [1.919, 1.92, 25.747], [0.005, 1.916, 27.127], [0.012, 3.852, 17.495], [1.93, 3.844, 18.855], [1.947, 5.761, 20.227], [0.004, 5.763, 21.626], [7.683, 3.812, 23.005], [1.919, 3.829, 24.362], [1.915, 5.763, 25.697], [0.004, 5.765, 27.123], [3.847, 0.011, 17.472], [5.773, 0.005, 18.89], [5.761, 1.9, 20.271], [3.833, 1.917, 21.617], [3.835, 0.009, 22.996], [5.759, 0.014, 24.366], [5.762, 1.924, 25.754], [3.836, 1.939, 27.104], [3.827, 3.835, 17.459], [5.75, 3.839, 18.876], [5.733, 5.785, 20.256], [3.835, 5.767, 21.632], [3.839, 3.834, 22.989], [5.762, 3.828, 24.361], [5.766, 5.759, 25.703], [3.836, 5.74, 27.1], [0.003, 0.024, 28.53], [1.898, 0.01, 29.919], [1.916, 1.923, 31.292], [-0.006, 1.925, 32.664], [0.027, 3.815, 28.503], [1.922, 3.826, 29.892], [1.937, 5.753, 31.252], [-0.002, 5.751, 32.658], [3.84, 0.029, 28.528], [5.786, 0.009, 29.913], [5.767, 1.905, 31.295], [3.848, 1.918, 32.649], [3.814, 3.812, 28.499], [5.76, 3.828, 29.879], [5.746, 5.773, 31.26], [3.845, 5.757, 32.633]]}, "run_times": ["r²SCAN+rVV10 relaxation of a strained layer in VASP, 2 runs (32 atoms): 696 to 1,055 s each on 16 vCPUs (AMD EPYC, Intel Xeon).", "r²SCAN and HSE06 levels of a strained layer in VASP, 2 runs (32 atoms): 499 to 755 s each on 16 vCPUs (AMD EPYC).", "r²SCAN levels of a strained layer, without and with spin–orbit coupling, in VASP, 2 runs (32 atoms): 309 to 323 s each on 16 vCPUs (AMD EPYC, Intel Xeon).", "r²SCAN relaxation of the superlattice in VASP (96 atoms): 720 s on 60 vCPUs (AMD EPYC)."]}